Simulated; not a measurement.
{"fragment": "cyclo[C(CH2CH3)CH2CH2CH2CH2]", "formula": "C7H13", "face": "IrAl(110)", "about": "Part of a network of reactions for the thermal atomic layer deposition of IrAl on itself. The slab was cut from the crystal at rev-vdW-DF2's lattice (a = 3.006 Å), and is 6.5 Å thick, with its lowest 50% of atoms held and Al and Ir outermost. In rev-vdW-DF2 it had the lowest surface energy, by only 1 to 3%, of 8 endings of 5 low-index faces that aren't polar, each in its smallest cell, at chemical potentials midway between those of the film's equilibria with its two neighbouring solids. In rev-vdW-DF2's tests of this slab with Cl, CO and an adatom, a finer k-mesh than the energies' moved an energy of adsorption by up to 0.04 eV (2.2%), a wider cell (where the site was the same) by 0.02 eV (1.0%), and more held layers by 0.08 eV (4.1%), where the percentages are of those energies' mean size.", "method": "Plane-wave PAW DFT. rev-vdW-DF2 made the structures and vibrations, from starts that learned potentials proposed, and r²SCAN+rVV10, optB88-vdW and RPBE are single points on those structures. optB88-vdW is close kin to rev-vdW-DF2, so their agreement shows little, and RPBE has no dispersion, so it binds large fragments too weakly. A star marks what is adsorbed. Each fragment is alone in its cell on a clean face, where a film that grows is crowded and rough. Energies are electronic, with no zero-point energy unless they say so. The slab is Al32Ir32, with its lowest 32 atoms held, in a cell of 1.02 nm² by 25 Å, with a dipole correction. Its k-mesh is 2×2 shifted for structures and 3×3 for energies, which are extrapolated from a Gaussian smearing of 0.2 eV. Each energy had a search for lower electronic states. rev-vdW-DF2's also tested for a magnet, and the other methods have spin only where it found one. Free molecules and solids were relaxed in rev-vdW-DF2 too, in cells and meshes of their own, and each method has one cutoff for them and the slab. Atoms count as bonded within 1.22 times the sum of their covalent radii plus 0.1 Å, and hollows of different stacking aren't told apart. Wavenumbers are with the slab held still, so by the reduced mass the stretch of a bond to one of its atoms is too low, by up to about half where that atom is much the lighter.", "search": "The learned potential PET-MAD relaxed 112 starts, which were made by docking it at random sites. It then tried 96 changes to the lowest. Another learned potential relaxed 144 more starts. DFT relaxed 5 of the proposed structures.", "known_errors": ["Against 9 binding energies of H, O and small molecules on Ru, Rh and Ir, derived from measurements, the mean absolute error was 0.33 eV (29% of the mean size) in rev-vdW-DF2, 0.49 (43%) in r²SCAN+rVV10, 0.33 (29%) in optB88-vdW and 0.29 (25%) in RPBE. In rev-vdW-DF2, all of them were too strong. RPBE's error is mostly that of NH₃ and two alkanes, which it binds too weakly or not at all. In rev-vdW-DF2, 7 differences between them of over 0.2 eV (0.61 on average) were 25% off, and 100% had the right sign. So rev-vdW-DF2 missed our pass mark (0.2 eV and 25%, with differences under 50% off and 85% right in sign). Trends between faces are barely tested. No measured case had a halogen, a precursor or a large ligand, or was on Mo or a compound.", "A random 75 early fragments were searched again, about three times as hard and from another seed. In rev-vdW-DF2 that found a state over 0.1 eV lower (3% of a mean formation energy) in 6 of them, by at most 0.8 eV. The larger ones among them had had about 50 to 65 starts on PET-MAD, where later ones have 112."], "first_starts_that_became_something_else_on_PET-MAD": {"cyclo[C(CH2CH3)CH2CH2CH2CH]* + H*": 19, "cyclo[C(CHCH3)CH2CH2CH2CH2]* + H*": 4}, "formation_energy_eV": {"reaction": "7 CH4(g) → cyclo[C(CH2CH3)CH2CH2CH2CH2]* + 7.5 H2(g)", "rev-vdW-DF2": 4.81, "r²SCAN+rVV10": 5.38, "optB88-vdW": 4.81, "RPBE": 7.16, "range": "2.35 eV, 42% of their mean size (0.57 eV without RPBE)", "signs": "agree"}, "in_rev-vdW-DF2": {"bonded": "C to 1 Ir", "bonds_to_the_slab_Å": {"C8–Ir(s)": [2.23]}, "own_bonds_Å": {"C1–C5": 1.52, "C5–C8": 1.55, "C8–C9": 1.55, "C9–C12": 1.54, "C12–C15": 1.55, "C8–C18": 1.55, "C15–C18": 1.55}, "bader_charge_e": -0.19, "bader_charges_e": {"C1": 0.01, "C5": 0.04, "C8": -0.1, "C9": 0.03, "C12": 0.03, "C15": 0.03, "C18": 0.01}, "work_function_eV": {"clean": 5.22, "with_it": 4.52}, "d_band_centre_of_the_bonded_atoms_when_clean_eV": -1.69, "largest_move_of_a_slab_atom_Å": 0.2, "wavenumbers_cm-1": "48 55 66 152 159 178 184 197 225 292 336 382 449 611 653 730 773 776 793 873 876 913 948 984 997 1004 1029 1044 1098 1145 1169 1179 1206 1232 1237 1265 1276 1281 1291 1321 1356 1388 1398 1420 1425 1441 1457 2584 2780 2860 2869 2898 2914 2949 2955 2964 2965 2984 3003 3013", "poses_and_their_eV_above_it_on_the_structures_mesh": [["C to 1 Ir", 0.0], ["C to 1 Ir", 0.04], ["C to 1 Ir", 0.07], ["C to 1 Ir", 0.09]], "structure_Å": "C1 0.00 0.00 2.93; H2 -0.42 -0.20 1.91; H3 0.17 -0.99 3.38; H4 -0.80 0.51 3.49; C5 1.28 0.81 2.87; H6 2.09 0.21 2.42; H7 1.61 0.96 3.91; C8 1.24 2.21 2.19; C9 0.12 3.06 2.82; H10 -0.88 2.60 2.77; H11 0.03 4.03 2.30; C12 0.59 3.34 4.26; H13 0.27 2.52 4.94; H14 0.14 4.26 4.65; C15 2.13 3.42 4.16; H16 2.61 2.77 4.91; H17 2.50 4.44 4.36; C18 2.48 2.99 2.72; H19 2.64 3.89 2.10; H20 3.41 2.39 2.66; Ir(s) 1.17 2.11 -0.04"}, "run_times": ["a search for a fragment's poses with the learned potential PET-MAD (84 atoms): 521 s on 16 vCPUs (AMD EPYC).", "relaxations with a learned potential, and not DFT (84 atoms): 21 s on one shared H100.", "rev-vdW-DF2 relaxation of a slab, 6 runs (64 to 84 atoms): 18 to 238 s each on 16 vCPUs (AMD EPYC).", "rev-vdW-DF2 single point on a slab, with a search for lower electronic states, 3 runs (64 to 84 atoms): 13 to 370 s each on 16 vCPUs (AMD EPYC, Intel Xeon).", "r²SCAN+rVV10 single point on a slab, with a search for lower electronic states, 2 runs (64 to 84 atoms): 79 to 99 s each on 16 vCPUs (AMD EPYC).", "optB88-vdW single point on a slab, with a search for lower electronic states, 2 runs (64 to 84 atoms): 30 to 94 s each on 16 vCPUs (AMD EPYC, Intel Xeon).", "RPBE single point on a slab, with a search for lower electronic states, 2 runs (64 to 84 atoms): 19 to 117 s each on 16 vCPUs (AMD EPYC, Intel Xeon).", "rev-vdW-DF2 force constants of an adsorbate by finite differences in the DFT code, 4 runs (84 atoms): 303 to 644 s each on 16 vCPUs (AMD EPYC, Intel Xeon)."]}